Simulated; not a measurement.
{"formula": "MgSnAs2", "space_group": "I-42d", "property": "point defect", "of": {"defect": "Sn on Mg's site"}, "method": {"name": "HSE06 supercell at one k-point, with the atoms held where r²SCAN+rVV10 left them after a search in PBEsol, and corrected for its size", "program": "VASP 6.6.1, with our DFT code for the band gap and the permittivities, and pydefect 0.10.1 for the correction", "known_error": "This sort of defect wasn't checked systematically, but donors' levels deeper than 0.1 eV were 0.3 eV from measured ones on average, and anion vacancies' 0.5 eV."}, "notes": ["Charges from +2 to −4 were calculated, in a supercell of 48 atoms whose images lie 11.3 Å apart. There, at one mean-value k-point, away from Γ, VASP relaxed 24 defect structures with PBEsol, and then, with r²SCAN+rVV10, the best at each charge that the defect held. A relaxation stops, often at its first step in the second functional, once it is predicted to gain under 4 meV more in the first or 8 meV in the second, and that gain is counted. One that runs out of steps may have up to 50 meV left. The size correction (after Kumagai and Oba) uses a static permittivity of 11.7 to 12.5 by axis.", "Only the nearest neighbours are listed, so longer bonds may be left out."], "caution": "Some of these results are doubtful; see the notes after them.", "values": {"host_band_gap_eV": 1.3, "stable_charges": [2, 1, 0], "further_charges_may_be_stable": true, "transition_levels": [{"charges": "+2/+1", "above_valence_band_eV": 1.17, "below_conduction_band_eV": 0.12}, {"charges": "+1/0", "above_valence_band_eV": null, "below_conduction_band_eV": null}]}, "structure": {"cell": {"a": 6.072, "c": 11.871}, "sites": [["Mg", "4a", 0, 0, 0], ["Sn", "4b", 0, 0, 0.5], ["As", "8d", 0.2499, 0.25, 0.125]], "relaxed_in": "r²SCAN+rVV10", "starting_structure": "a calculated one from the Materials Project"}, "ground_state": {"method": "r²SCAN+rVV10", "program": "our DFT code", "energy_above_hull_meV_per_atom": 0, "magnetic_order": "none"}, "notes_on_the_results": {"notes": ["VASP then ran HSE06 on three of the defect's structures and on the perfect cell, with the atoms held. Those are the states that were stable in r²SCAN or might become so, and the hybrid hasn't tested any other charge. The valence-band top is the perfect cell's highest level, moved by r²SCAN's step from its k-point to the true top, and the gap of 1.3 eV is HSE06's by our DFT code. These values leave out spin–orbit coupling, which narrows the ground state's gap by 0.07 eV.", "As the Fermi level rises through the gap, the defect's charge goes from +2 to +1, then 0. (+2/+1) lies 1.17 eV above the valence-band top and 0.12 eV below the conduction-band bottom. (+1/0) isn't settled: at a charge of 0, a further electron may well be held like the one before it, but this method can't show by how much. It isn't known whether the defect can turn negative.", "Counting from the valence-band top, the study from r²SCAN+rVV10's energies, in the same gap, has (+2/+1) at 1.04 eV; (+1/0) at 1.25 eV.", "At a charge of +2, it has 4 As at 2.65 Å, where Mg had 4 As at 2.61 Å. At a charge of +1, with one unpaired electron and 58% of the atoms' spin on one Sn and three As, it has 4 As at 2.70 Å, where Mg had 4 As at 2.61 Å.", "At a charge of −4 at least one starting structure didn't settle, or rearranged the whole cell, and is left out.", "These further numbers aren't settled. By HSE06's own states, at +2, +1 and 0, (+1/0) lies 0.07 eV inside the conduction band.", "The remaining notes are on the crystal's structure and ground state.", "At its size, the gap in r²SCAN+rVV10 is typically 20 to 40% too narrow, by our tests, and can be under half the real one."]}, "run_times": {"this_property": ["Our DFT code, r²SCAN single point, 2 runs (8 atoms): 5 s (75 k-points) and 12 s (200 k-points) on 4 vCPUs.", "Our DFT code, r²SCAN single point with band energies, 3 runs (8 atoms): from 8 s (5×5×5 k-mesh, bands at 4 k-points) to 23 s (75 k-points, bands at 49 k-points) on 4 vCPUs, summing to 48 s.", "Our DFT code, HSE06 single point with band energies (8 atoms, 75 k-points, bands at 2 k-points): 52 s on 16 vCPUs (AMD EPYC).", "Our DFT code, r²SCAN DFPT Γ-point phonons, permittivity and Born charges with their ground state (8 atoms, 5×5×5 k-mesh, 9×9×9 k-mesh for the density and further k-points of its own for the field's response): 73 s on 16 vCPUs (AMD EPYC).", "pydefect, finite-size charge corrections, 30 runs: 1 to 3 s each on 4 vCPUs, summing to 60 s.", "Its runs, timed or not, include those on the perfect crystal, and the semilocal search for the defect's structures."]}}